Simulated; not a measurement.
{"formula": "GaNbO4", "space_group": "I-4", "property": "lattice thermal conductivity", "of": {"temperature_K": 600}, "method": {"name": "the phonons' Boltzmann equation by relaxation times, with three-phonon and isotope scattering, and wave-like tunnelling between branches, on forces from r²SCAN+rVV10", "program": "The DFT code and phono3py 4.13, with our own scripts for the force constants", "known_error": "In our tests near 300 K, some in PBEsol, crystals that were too anharmonic for this method or had imaginary modes came out at 0.3 to 4 times the measured value."}, "notes": ["The crystal is taken as perfectly ordered, and any mixing of its elements on one kind of site, as in a solid solution, would usually lower the conductivity, and greatly if their masses differ widely.", "Wavevectors q are in the reciprocal axes of the conventional cell.", "The remaining notes are on the crystal's structure and ground state.", "In a wide-gap oxide of Ti, V, Nb, Ta, Mo or W, the gap in r²SCAN+rVV10 is typically 0 to 15% below the measured edge of absorption, by our tests."], "caution": "Some of these results are doubtful; see the notes after them.", "structure": {"cell": {"a": 5.783, "c": 8.394}, "sites": [["Ga", "2a", 0, 0, 0], ["Nb", "2c", 0, 0.5, 0.25], ["O", "8g", 0.0657, 0.2484, 0.1245]], "relaxed_in": "r²SCAN+rVV10", "starting_structure": "a calculated one from the Alexandria database"}, "values": {"conductivity_W_per_m_K": null}, "ground_state": {"method": "r²SCAN+rVV10", "program": "dft", "energy_above_hull_meV_per_atom": 209, "magnetic_order": "none"}, "notes_on_the_results": {"notes": ["The conductivity isn't settled, since the fitted force constants give imaginary phonons, among them one of 15i cm⁻¹ at the zone-boundary point q = (0, 0, 1) (in the Brillouin zone of I-4), moving the atoms mostly perpendicular to c, with 55% of its kinetic energy on O, 26% on Nb and 20% on Ga, so the crystal may be unstable at 0 K in this method, though the error from the fit or the k-points can be as large in a soft mode.", "With the imaginary modes simply left out, phono3py gives 1.5 W/(m K) at 600 K, as a mean over directions, with principal values from 1.4 to 1.5. That is by relaxation times and tunnelling, and without four-phonon scattering. It may be far off, and counts as no value. In our test in DFT, five real crystals with modes of up to 110i cm⁻¹ came out at 0.3 to 1.9 times their measured conductivities.", "Its harmonic spectrum, by frozen waves, leaves it unsettled whether any mode is imaginary. The lowest came out at 10i cm⁻¹ at the zone-boundary point q = (0, 0, 1).", "The remaining notes are on the crystal's structure and ground state.", "The crystal lies 209 meV per atom above another structure of this formula, one built by analogy with a form of InNbO₄, in space group P2/c.", "Another structure of this formula, one from the Materials Project in space group C2/m, lies 188 meV per atom below the crystal."]}, "run_times": {"this_property": ["Drawing of randomly displaced supercells: 2 s on 4 vCPUs (AMD EPYC).", "r²SCAN+rVV10 single point, 202 runs: from 7 s (18 atoms, 9 k-points) to 17 s (24 atoms, 12 k-points) on 4 vCPUs (AMD EPYC), summing to 42 min.", "r²SCAN+rVV10 single point, 46 runs (30 atoms): from 5 s (9 k-points) to 10 s (12 k-points) on 16 vCPUs (AMD EPYC), summing to 5.3 min.", "r²SCAN DFPT permittivity and Born charges with their ground state (6 atoms, 4×4×4 k-mesh, further k-points of its own for the field's response): 13 s on 4 vCPUs (AMD EPYC).", "phono3py, harmonic phonons, after a fit of force constants to given forces (6 atoms, 2,178 q-points): 42 s on 16 vCPUs (AMD EPYC).", "phono3py, phonon Boltzmann transport by relaxation times with three-phonon scattering, after a fit of force constants to given forces (6 atoms, 2,178 q-points): 4.1 min on 16 vCPUs (AMD EPYC).", "Together these used 5.5 vCPU-hours."]}}